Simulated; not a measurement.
{"formula": "VFe4Ga3", "space_group": "Fmmm", "property": "magnetic ground state among collinear orders", "method": {"name": "r²SCAN", "program": "dft", "known_error": "On metals of V to Ni other than oxides and halides in our tests, it told rightly whether a magnet has a net moment or is an antiferromagnet in 82 of 96, made strong magnets' net moments 14% too large on average, and gave moments to 13 of 22 that have no magnetic order. Its competing phases and elements may have used any of our builds. Put on one zero, their energies agreed within 0.13 meV per atom in nine of ten, but about one magnetic run in fifty ended in another state."}, "notes": ["The moments are spins alone, and a site's is that within a sphere whose radius is about 0.4 of its atom's shortest bond.", "r²SCAN puts the magnetic metals Cr, Fe and Co too low in energy beside many of their compounds, so one that has been made can seem unstable, most of all where that element is among its competing phases.", "Plain r²SCAN's moments in the antiferromagnetic metals that we tested were about right where the measured ones are large, but 1 to 2 μB too high where those are about 2 μB or less. Plain r²SCAN also gives moments, small or large, to many metals that have no magnetic order."], "caution": "Some of these results are doubtful; see the notes after them.", "values": {"magnetic_order": "antiferromagnetic", "kind_of_order_is_decided_in_this_method": true, "net_moment_μB_per_formula_unit": 0.0, "site_moments_μB": {"Fe": [2.22, -2.22]}, "list_of_orders": [{"order": "spins opposed in none of the Fe–Fe pairs at 2.67 Å, all at 2.79 Å and none at 3.05 Å", "energy_meV_per_magnetic_atom": -14.1}, {"order": "spins opposed in none of the Fe–Fe pairs at 2.67 Å, none at 2.79 Å and half at 3.05 Å", "energy_meV_per_magnetic_atom": -10.4}, {"order": "Fe opposed to V (spins opposed in all of the Fe–V pairs at 2.57 Å, none of the Fe–Fe pairs at 2.67 Å, none at 2.79 Å and none at 3.05 Å) (1.3 μB on V)", "energy_meV_per_magnetic_atom": 0}, {"order": "the ground state's order (spins opposed in all of the Fe–Fe pairs at 2.67 Å, none at 2.79 Å and half at 3.05 Å)", "energy_meV_per_magnetic_atom": 18.3}]}, "structure": {"cell": {"a": 5.707, "b": 6.288, "c": 11.084}, "sites": [["V", "4a", 0, 0, 0], ["Fe", "16j", 0.25, 0.25, 0.1233], ["Ga", "4b", 0, 0, 0.5], ["Ga", "8i", 0, 0, 0.2453]], "relaxed_in": "r²SCAN", "starting_structure": "a calculated one from the Alexandria database"}, "ground_state": {"method": "r²SCAN", "program": "dft", "energy_above_hull_meV_per_atom": 134}, "notes_on_the_results": {"notes": ["By their coarse meshes of k-points, the list's energies can be several meV off.", "The crystal's relaxation began in space group I4/mmm with 8 atoms in the primitive cell, and didn't keep that symmetry.", "Spins are parallel out to 2.73 Å, and opposed in all of the Fe–Fe pairs at 2.81 Å and in all at 2.85 Å. The spins form (101) layers 1.3 Å apart, two up and two down. In the usual tetragonal axes of the undistorted crystal, they are (112) layers.", "This is the lowest state found from 16 collinear starts. The list's distances and energies, per Fe, are from rougher runs with fewer k-points, on the structure relaxed from parallel spins. With the two compared states relaxed and with the full k-points, this state lies 28 meV per Fe below the state that parallel spins led to. The order that is lowest in the list ends 2.1 meV per Fe above this one. Some spins of a parallel start turned over by themselves, so there is no relaxed parallel state to compare with. The list leaves out further states, from +5.0 up.", "This order ends lower than in the list, after a relaxation that strains the crystal by up to 6.7% and shifts atoms by up to 0.05 Å."]}}